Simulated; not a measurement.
{"formula": "FrRb5Zn2O5", "space_group": "Cm", "property": "spin–orbit splittings at the band edges", "method": {"name": "r²SCAN with spin–orbit coupling", "program": "dft", "known_error": "In our tests on 11 semiconductors with no atom heavier than tellurium, r²SCAN's split-off energies were typically 5% under the measured ones (in Carrier and Wei, arXiv:cond-mat/0403409), while its gaps are usually too narrow, and its spin splittings have had only one test against measurement (Sakano et al., arXiv:1205.3005)."}, "notes": ["The bands, and so the gap, were made self-consistent with spin–orbit coupling, with no atom moved.", "Coordinates of k are in the reciprocal axes of the conventional cell.", "The remaining notes are on the crystal's structure and ground state.", "Nearly all the compounds of Fr from which the hull is built are copies of like elements' compounds, so a missing competing phase is likelier than usual.", "The gap of an oxide of Zn, Cd, In or tetravalent Sn in r²SCAN is often half the real one."], "structure": {"cell": {"a": 7.107, "b": 12.014, "c": 6.93, "beta": 92.85}, "sites": [["Fr", "2a", 0, 0, 0], ["Rb", "2a", 0.3073, 0, 0.614], ["Rb", "4b", 0.1575, 0.2831, 0.7859], ["Rb", "4b", 0.1619, 0.2674, 0.2951], ["Zn", "2a", 0.4553, 0, 0.1216], ["Zn", "2a", 0.8523, 0, 0.4918], ["O", "2a", 0.6082, 0, 0.3582], ["O", "4b", 0.3661, 0.1357, 0.0169], ["O", "4b", 0.4627, 0.3633, 0.5592]], "relaxed_in": "r²SCAN", "starting_structure": "a guess, made by putting other elements into another crystal's structure, with its cell estimated from like compounds, by learned potentials and a fit to DFT's volumes"}, "values": {"r²SCAN_gap_without_the_coupling_eV": 1.93, "r²SCAN_gap_with_the_coupling_eV": 1.93, "valence_top_at": "near k = (0.04, 1, −0.02)", "conduction_bottom_at": "near k = (0, 0.01, 0)", "valence_spin_splitting_meV": 1, "valence_spin_splitting_coefficient_α_eV_Å": "under 0.05", "conduction_spin_splitting_meV": 1, "conduction_spin_splitting_coefficient_α_eV_Å": 0.13}, "ground_state": {"method": "r²SCAN", "program": "dft", "energy_above_hull_meV_per_atom": 0, "magnetic_order": "none"}, "notes_on_the_results": {"notes": ["Without the coupling, neither edge is a threefold level that lies clear of the other bands, so no split-off energy is given.", "Spins at the valence edge: the band's two branches lie 1.3 meV apart. The edge lies 0.041 Å⁻¹ from the zone-boundary point k = (0, 1, 0), where time reversal makes them meet, and under 1 meV higher than the band there. Near that point they have no splitting that is linear in k, or one with a coefficient under 0.05 eV Å. The fit gives about 0.028, which is too small to be resolved here.", "Spins at the conduction edge: the band's two branches lie 1.4 meV apart. The edge lies 0.005 Å⁻¹ from Γ, where time reversal makes them meet, and under 1 meV lower than the band there. Near Γ they part by 2αk, with a linear coefficient α of 0.13 eV Å roughly across [3 0 −1] and next to nothing along it. The spins circle round the point at right angles to k, in Rashba's pattern. Their component along any one axis makes up at most 50% of their squared length, with each direction of k weighted by its splitting squared. Rashba's pattern makes up 100% of the spins' squared length, with the same weights."]}, "run_times": {"this_property": ["r²SCAN+SOC single point with band energies (13 atoms, 32 k-points, with a search for the band edges over many further k-points): 5.9 min on 16 vCPUs (Intel Xeon)."]}}